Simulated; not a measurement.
{"material": "La on BAs(001)", "family": "semiconductors under one contact", "design": {"semiconductor": "BAs", "face": "(001)", "contact": "La"}, "name": "La on BAs(001)", "semiconductor": "BAs", "semiconductor_face": "(001)", "contact": "La", "contact_structure": "fcc", "contact_space_group": "Fm-3m", "spin": "none, so any magnetic order is left out", "terminating_element": null, "segregated_element": null, "method": "Periodic cells of alternating semiconductor and contact, each with two interfaces and its own orientation of the contact, which takes the strain. The learned potential PET-MAD chose each cell's endings and arrangement. Our DFT code then relaxed all but the semiconductor's middle in r²SCAN (PAW, 480 eV). A barrier joins r²SCAN's Fermi level to the bulk's HSE06 band edges through the electrostatic potential in that middle, with spin–orbit coupling in the valence edge. It and the interface energy are means of the cell's two interfaces. The interface energy is against the bulk semiconductor and the strained contact, whose strain energy is the learned potential's, at the chemical potentials given, which are in the middle of any range that is left free, and against the pure element for any added atoms. That with no reservoir has each cell at the potentials that favour it least, of those that the two crystals allow. A relaxation has settled once its forces are under 0.12 eV/Å and the next step promises under 0.03 eV, or once they are under 0.35 eV/Å and two steps have gained under 0.03 eV.", "check_against_measurements": {"summary": "The calculated electron barriers were compared with 84 published values, for cleanly laid metals and a few silicides on 16 semiconductors, and their difference between two semiconductors under one contact was 0.42 eV off (root mean square), or 0.38 eV without two partly finished cases. Diamond, SiC, GaN and ZnO were then set aside, as their barriers had been 0.6 to 1.2 eV off in separate checks of changing the contact, and on the other eleven it was 0.30 eV off, against 0.58 eV for predicting none, with barriers that were 0.16 eV too low on average, and nearly 0.4 eV on ZnS, ZnTe and CdTe. The difference between two contacts on one III–V crystal was worse than predicting none, and so was that between two nitrides or other such compounds on Si or Ge. On Ge, counting a later comparison, six of the seven contacts that were calculated under 0.35 eV measure 0.49 to 0.60. The ordered alloys, InAs, GaSb, AlSb, AlP, BP, BAs, BeTe, CdSe, the polar faces of CdS, compound contacts on any of these but Si and Ge, hole barriers, interface energies and the effect of changing the face are unchecked.", "properties": {"electron barrier": {"bar": "missed, with an error in a change of 0.42 eV, against a bar of 0.40 and 1.50 for predicting no change, once two partly finished cases are counted", "least_change_taken_as_resolved": "0.45 eV"}}, "failed": {"a barrier's change between two contacts on one III–V crystal": "an error in a change of 0.22 eV, against a bar of 0.40 and 0.17 for predicting no change", "a barrier's change between two nitrides or other such compounds on Si or Ge": "an error in a change of 0.36 eV, against a bar of 0.40 and 0.26 for predicting no change"}}, "notes": ["arsenic's chemical potential is against its layers as r²SCAN relaxed them, which lie much further apart than in grey arsenic", "every interface is clean and at 0 K; the search lets the outer 3 to 4 Å of each crystal mix, which for a reactive metal can take up most or all of the contact, as that may be only 11 Å thick", "the search is short and can miss the lowest arrangement, and the barriers have no image lowering or band bending", "the k-mesh is shifted to leave out the zone's centre, so states at a band's very edge aren't sampled; a negative barrier means that the Fermi level lies in the band, and its size is rough", "VASP supplied the band edges' small steps from the k-mesh to the true extrema, and the spin–orbit shift"], "caution": "Some of these results are doubtful; see the notes after them.", "electron_barrier_eV": 1.17, "hole_barrier_eV": 0.59, "hse06_band_gap_eV": 1.76, "interface_energy_J_per_m2": -2.41, "interface_energy_with_no_reservoir_J_per_m2": -2.28, "values_are": "means over the cells", "cells_without_a_result": 0, "barrier_standard_error_eV": 0.14, "barrier_standard_error_is": "from the 0.14 eV by which such a contact's cells usually scatter", "chemical_potentials_against_the_elements_eV": {"B": -0.1, "As": -0.1, "La": 0.0}, "cells": [{"contact_face": "(100)", "contact_strains_percent": [1.2, 1.2], "area_angstrom2": 57.3, "formula": "As59B50La24", "electron_barrier_eV": 1.17, "hole_barrier_eV": 0.59, "interface_energy_J_per_m2": -2.41, "k_mesh": [4, 4, 1], "largest_force_eV_per_angstrom": 0.115, "relaxation_settled": true, "thickest_mixed_layer_angstrom": 2.1, "contact_atoms": 24, "contact_atoms_over_3.6_angstrom_from_the_semiconductors": 8, "structure_from_the_learned_potential": {"lattice_angstrom": [[3.384, 6.769, 0.0], [-6.769, 3.384, 0.0], [0.963, -2.518, 42.324]], "species": ["La", "La", "La", "La", "As", "As", "La", "La", "La", "La", "As", "As", "As", "As", "As", "B", "B", "B", "B", "B", "As", "As", "As", "As", "As", "B", "B", "B", "B", "B", "As", "As", "As", "As", "As", "B", "B", "B", "B", "B", "As", "As", "As", "As", "As", "B", "B", "B", "B", "B", "As", "As", "As", "As", "As", "B", "B", "B", "B", "B", "As", "As", "As", "As", "As", "B", "B", "B", "B", "B", "As", "As", "As", "As", "As", "B", "B", "B", "B", "B", "As", "As", "As", "As", "As", "B", "B", "B", "B", "B", "As", "As", "As", "As", "As", "B", "B", "B", "B", "B", "As", "As", "As", "As", "As", "B", "B", "B", "B", "B", "As", "As", "As", "As", "As", "La", "La", "La", "La", "As", "As", "La", "La", "La", "La", "La", "La", "La", "La", "La", "La", "La", "La"], "cartesian_positions_angstrom": [[-4.799, 3.878, -16.687], [-1.185, 3.053, -16.682], [-2.183, 7.008, -16.64], [1.426, 6.224, -16.515], [1.714, 3.331, -15.437], [-3.394, 1.701, -14.88], [-3.001, 8.336, -13.48], [-0.379, 1.807, -13.467], [0.088, 5.602, -13.318], [-3.472, 4.535, -13.35], [1.696, 3.377, -11.513], [-5.154, 3.22, -11.354], [1.772, 6.938, -11.349], [-1.741, 6.706, -11.331], [-1.641, 3.47, -11.336], [-3.407, 3.414, -10.206], [0.026, 6.744, -10.203], [0.055, 3.388, -10.175], [-3.437, 6.769, -10.17], [3.386, 6.772, -10.099], [-3.381, 1.696, -9.008], [-3.414, 5.078, -8.972], [0.035, 5.078, -8.973], [0.027, 1.707, -8.945], [-3.408, 8.452, -8.943], [-1.69, 5.076, -7.806], [-1.689, 8.457, -7.792], [-1.69, 1.699, -7.792], [-5.073, 5.081, -7.752], [1.692, 5.075, -7.752], [-1.686, 6.767, -6.592], [-1.696, 3.388, -6.591], [1.692, 6.777, -6.579], [-5.074, 3.379, -6.579], [1.693, 3.385, -6.561], [-0.001, 6.771, -5.385], [-3.383, 3.385, -5.385], [-3.376, 6.772, -5.382], [-6.768, 3.386, -5.383], [-0.007, 3.384, -5.381], [-3.384, 1.694, -4.188], [-3.383, 5.078, -4.189], [-3.383, 8.464, -4.187], [-0.001, 1.693, -4.187], [-0.001, 5.078, -4.188], [1.692, 5.077, -2.992], [-1.692, 1.692, -2.992], [-1.692, 5.077, -2.992], [-1.692, 8.461, -2.992], [-5.077, 5.077, -2.992], [1.692, 6.769, -1.795], [-1.692, 3.384, -1.795], [-1.692, 6.769, -1.795], [-5.077, 3.384, -1.795], [1.692, 3.384, -1.795], [-3.384, 6.769, -0.598], [-6.769, 3.384, -0.598], [0.0, 3.384, -0.598], [0.0, 6.769, -0.598], [-3.384, 3.384, -0.598], [-3.384, 8.461, 0.598], [0.0, 1.692, 0.598], [0.0, 5.077, 0.598], [-3.384, 1.692, 0.598], [-3.384, 5.077, 0.598], [-1.692, 5.077, 1.795], [-1.692, 8.461, 1.795], [-5.077, 5.077, 1.795], [1.692, 5.077, 1.795], [-1.692, 1.692, 1.795], [-1.692, 6.769, 2.992], [-5.077, 3.384, 2.992], [-5.077, 6.769, 2.992], [1.692, 6.769, 2.992], [-1.692, 3.384, 2.992], [-0.0, 3.382, 4.188], [-0.002, 6.769, 4.187], [-3.384, 3.383, 4.187], [-3.386, 6.767, 4.188], [-3.385, 10.151, 4.186], [-0.001, 5.077, 5.381], [-3.385, 1.692, 5.384], [-3.383, 5.074, 5.383], [-3.385, 8.461, 5.384], [-0.001, 1.688, 5.383], [1.69, 5.08, 6.578], [-5.077, 5.067, 6.576], [-1.694, 1.688, 6.581], [-1.693, 8.459, 6.581], [-1.692, 5.073, 6.58], [1.693, 3.38, 7.756], [-1.7, 3.379, 7.775], [-1.686, 6.768, 7.775], [-5.08, 3.377, 7.786], [1.694, 6.771, 7.786], [-3.388, 6.768, 8.95], [0.003, 3.377, 8.947], [0.005, 6.767, 8.988], [-3.392, 3.379, 8.988], [-3.385, 10.149, 9.0], [-3.4, 5.097, 10.139], [0.011, 5.048, 10.134], [-0.001, 1.718, 10.168], [-3.387, 8.428, 10.168], [-0.002, 8.459, 10.204], [-1.694, 5.072, 11.288], [-5.081, 5.124, 11.37], [1.689, 5.023, 11.366], [-1.668, 1.712, 11.4], [-1.723, 8.435, 11.403], [-5.152, 3.43, 12.532], [1.739, 6.714, 12.528], [-1.84, 3.461, 12.542], [-1.528, 6.68, 12.541], [1.692, 3.383, 12.698], [-2.858, 8.364, 14.517], [-0.524, 1.775, 14.52], [0.117, 5.468, 14.696], [-3.497, 4.687, 14.662], [-3.358, 1.649, 16.068], [1.688, 3.396, 16.633], [-2.192, 7.058, 17.86], [-1.17, 3.13, 17.824], [1.424, 6.257, 17.906], [-4.794, 3.874, 17.719], [-3.209, 1.826, 20.791], [-6.532, 3.156, 20.642], [-1.673, 5.206, 20.784], [-5.108, 6.656, 20.052], [0.838, 5.795, 22.728], [-2.623, 7.799, 22.862], [-0.731, 2.407, 22.78], [-4.082, 4.313, 23.466]]}, "structure_relaxed_in_r2scan": {"lattice_angstrom": [[3.384, 6.769, 0.0], [-6.769, 3.384, 0.0], [0.689, -2.411, 42.634]], "species": ["La", "La", "La", "La", "As", "As", "La", "La", "La", "La", "As", "As", "As", "As", "As", "B", "B", "B", "B", "B", "As", "As", "As", "As", "As", "B", "B", "B", "B", "B", "As", "As", "As", "As", "As", "B", "B", "B", "B", "B", "As", "As", "As", "As", "As", "B", "B", "B", "B", "B", "As", "As", "As", "As", "As", "B", "B", "B", "B", "B", "As", "As", "As", "As", "As", "B", "B", "B", "B", "B", "As", "As", "As", "As", "As", "B", "B", "B", "B", "B", "As", "As", "As", "As", "As", "B", "B", "B", "B", "B", "As", "As", "As", "As", "As", "B", "B", "B", "B", "B", "As", "As", "As", "As", "As", "B", "B", "B", "B", "B", "As", "As", "As", "As", "As", "La", "La", "La", "La", "As", "As", "La", "La", "La", "La", "La", "La", "La", "La", "La", "La", "La", "La"], "cartesian_positions_angstrom": [[-4.688, 3.894, -16.857], [-1.017, 3.178, -16.567], [-2.044, 6.86, -16.605], [1.76, 6.228, -16.439], [1.856, 3.278, -15.503], [-3.3, 1.738, -14.946], [-2.908, 8.281, -13.536], [-0.378, 1.775, -13.41], [0.099, 5.646, -13.549], [-3.379, 4.504, -13.439], [1.694, 3.439, -11.49], [-5.138, 3.334, -11.38], [1.729, 6.797, -11.341], [-1.689, 6.712, -11.366], [-1.668, 3.396, -11.33], [-3.408, 3.41, -10.198], [0.015, 6.733, -10.179], [0.035, 3.381, -10.183], [-3.402, 6.77, -10.208], [3.384, 6.764, -10.134], [-3.389, 1.689, -8.995], [-3.407, 5.083, -8.98], [0.021, 5.066, -8.96], [0.016, 1.696, -8.957], [-3.387, 8.447, -8.959], [-1.697, 5.075, -7.789], [-1.691, 8.454, -7.772], [-1.692, 1.7, -7.779], [-5.074, 5.082, -7.759], [1.699, 5.066, -7.758], [-1.686, 6.761, -6.58], [-1.697, 3.389, -6.582], [1.695, 6.767, -6.58], [-5.073, 3.385, -6.577], [1.696, 3.382, -6.561], [0.003, 6.766, -5.385], [-3.383, 3.381, -5.382], [-3.379, 6.77, -5.379], [-6.766, 3.385, -5.386], [-0.002, 3.381, -5.381], [-3.384, 1.688, -4.187], [-3.383, 5.075, -4.187], [-3.385, 8.462, -4.186], [-0.0, 1.69, -4.186], [-0.001, 5.074, -4.187], [1.692, 5.077, -2.992], [-1.692, 1.692, -2.992], [-1.692, 5.077, -2.992], [-1.692, 8.461, -2.992], [-5.077, 5.077, -2.992], [1.692, 6.769, -1.795], [-1.692, 3.384, -1.795], [-1.692, 6.769, -1.795], [-5.077, 3.384, -1.795], [1.692, 3.384, -1.795], [-3.384, 6.769, -0.598], [-6.769, 3.384, -0.598], [0.0, 3.384, -0.598], [0.0, 6.769, -0.598], [-3.384, 3.384, -0.598], [-3.384, 8.461, 0.598], [0.0, 1.692, 0.598], [0.0, 5.077, 0.598], [-3.384, 1.692, 0.598], [-3.384, 5.077, 0.598], [-1.692, 5.077, 1.795], [-1.692, 8.461, 1.795], [-5.077, 5.077, 1.795], [1.692, 5.077, 1.795], [-1.692, 1.692, 1.795], [-1.692, 6.769, 2.992], [-5.077, 3.384, 2.992], [-5.077, 6.769, 2.992], [1.692, 6.769, 2.992], [-1.692, 3.384, 2.992], [0.001, 3.388, 4.186], [-0.001, 6.769, 4.186], [-3.384, 3.381, 4.187], [-3.386, 6.767, 4.185], [-3.385, 10.153, 4.186], [0.0, 5.078, 5.383], [-3.381, 1.69, 5.384], [-3.383, 5.074, 5.38], [-3.384, 8.46, 5.378], [0.006, 1.692, 5.378], [1.694, 5.08, 6.574], [-5.073, 5.071, 6.576], [-1.686, 1.69, 6.577], [-1.692, 8.459, 6.576], [-1.692, 5.075, 6.579], [1.693, 3.384, 7.753], [-1.69, 3.381, 7.77], [-1.69, 6.769, 7.771], [-5.079, 3.375, 7.776], [1.698, 6.772, 7.776], [-3.39, 6.771, 8.947], [0.008, 3.381, 8.949], [0.008, 6.767, 8.973], [-3.388, 3.386, 8.972], [-3.383, 10.154, 8.982], [-3.394, 5.092, 10.144], [0.01, 5.06, 10.146], [0.005, 1.712, 10.168], [-3.392, 8.441, 10.164], [0.002, 8.461, 10.19], [-1.695, 5.077, 11.313], [-5.073, 5.111, 11.383], [1.69, 5.048, 11.388], [-1.665, 1.718, 11.397], [-1.721, 8.442, 11.386], [-5.091, 3.408, 12.533], [1.718, 6.752, 12.546], [-1.766, 3.455, 12.559], [-1.62, 6.705, 12.542], [1.692, 3.384, 12.687], [-2.842, 8.409, 14.579], [-0.575, 1.758, 14.639], [0.115, 5.493, 14.68], [-3.552, 4.631, 14.719], [-3.431, 1.613, 16.082], [1.597, 3.369, 16.694], [-2.293, 6.948, 17.807], [-1.269, 3.163, 17.846], [1.368, 6.182, 17.985], [-5.05, 3.824, 17.654], [-3.494, 1.744, 20.871], [-6.694, 3.28, 20.729], [-1.798, 5.143, 20.83], [-5.216, 6.623, 20.411], [0.825, 5.84, 22.993], [-2.728, 7.702, 23.084], [-0.864, 2.461, 22.993], [-4.21, 4.428, 23.408]]}}], "notes_on_the_results": {"notes": ["in cell 1 the two interfaces together are rich in the semiconductor's anions, as the search could choose among a face's endings and add atoms; a real contact with fewer to draw on could have another barrier", "in its cell the two crystals have mixed, so the interface isn't abrupt: the barrier there is that of the mixed layer found, and not of the contact's own crystal and face, and the interface energy includes the heat of that reaction, as far as this thin cell and short search let it go", "the search could add or remove atoms at the chemical potentials given, as if from a reservoir, and the interface energy includes what that gained; had the two crystals been their only source, with pure elements left over, the same cells would give −2.28 J/m², or less if those elements reacted in turn"]}, "run_times": ["structure search with the learned potential PET-MAD (133 atoms): 678 s on 16 vCPUs (AMD EPYC).", "r²SCAN relaxation in our DFT code (133 atoms): 418 s on 16 vCPUs (AMD EPYC).", "r²SCAN single point in our DFT code (133 atoms): 566 s on 16 vCPUs (AMD EPYC)."]}